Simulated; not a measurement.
{"formula": "ZnPtF6", "space_group": "P-31c", "property": "electric field gradients and quadrupole couplings", "method": {"name": "r²SCAN", "program": "dft", "known_error": "In our tests on 74 crystals, 83 quadrupole couplings of various elements lay typically 10% from the measured ones, and within 25% four times in five, though small ones can be far off."}, "notes": ["The gradients are for atoms at rest. Vzz is the tensor's principal value of largest size. A coupling is the size of eQVzz/h, for the isotope's tabulated quadrupole moment Q (Stone, IAEA, INDC(NDS)-0833, 2021).", "Spin–orbit coupling is left out, which can move the gradients at and beside Pt. In our tests it moved some heavy elements' by next to nothing, and Bi's in Bi₂Se₃ by over half.", "The remaining notes are on the crystal's structure and ground state.", "In our tests on compounds of Rh, Ir, Pd, Pt or Au with oxygen or a halogen, the gap in r²SCAN was typically 30 to 50% narrower than HSE06's, which may itself be too wide.", "With spin–orbit coupling a gap in r²SCAN is usually too narrow, so it needn't be nearer the real one than the gap without."], "caution": "The crystal's structure or ground state is in some doubt; see the notes after the results.", "structure": {"cell": {"a": 4.908, "c": 9.3}, "sites": [["Zn", "2c", "1/3", "2/3", 0.25], ["Pt", "2b", 0, 0, 0], ["F", "12i", 0.0086, 0.3262, 0.1223]], "relaxed_in": "r²SCAN", "starting_structure": "a calculated one from the Alexandria database"}, "values": {"sites": {"Zn": {"Vzz_1e21_V_per_m2": -1.41, "asymmetry": 0.0, "Vzz_axis": "along c", "isotope": "67Zn", "quadrupole_coupling_size_MHz": 4.17, "highest_NQR_line_MHz": 1.25}, "Pt": {"Vzz_1e21_V_per_m2": null}, "F": {"Vzz_1e21_V_per_m2": 22.6, "asymmetry": 0.21}}}, "ground_state": {"method": "r²SCAN", "program": "dft", "energy_above_hull_meV_per_atom": 5, "magnetic_order": "none"}, "notes_on_the_results": {"notes": ["In 10²¹ V/m², Vzz comes out as +0.49 (asymmetry 0.00) at Pt. That isn't given as a value, since it's what is left of large parts that cancel, on which our codes have disagreed.", "The remaining notes are on the crystal's structure and ground state.", "The crystal lies 5 meV per atom above another structure of this formula, a measured one (COD 1536605) in space group R-3."]}, "run_times": {"this_property": ["r²SCAN single point with electric field gradients (16 atoms, 256 k-points): 13 s on 4 vCPUs (AMD EPYC)."]}}